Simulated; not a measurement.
{"formula": "C16H22N2O4S", "space_group": "P1", "property": "band gap", "method": {"name": "HSE06, without phonons or spin–orbit coupling, but for the values that name the coupling", "program": "dft", "known_error": ""}, "notes": ["Coordinates of k are in the reciprocal axes of the conventional cell."], "structure": {"cell": {"a": 5.12, "b": 5.746, "c": 15.14, "alpha": 82.33, "beta": 82.45, "gamma": 68.43}, "sites": [["C", "1a", 0, 0, 0], ["C", "1a", 0.0029, 0.9137, 0.3421], ["C", "1a", 0.0975, 0.1901, 0.0068], ["C", "1a", 0.1441, 0.3622, 0.7134], ["C", "1a", 0.1696, 0.8704, 0.132], ["C", "1a", 0.2742, 0.6978, 0.2139], ["C", "1a", 0.3573, 0.5957, 0.7748], ["C", "1a", 0.4785, 0.6199, 0.8532], ["C", "1a", 0.58, 0.5291, 0.193], ["C", "1a", 0.5684, 0.3395, 0.4378], ["C", "1a", 0.6071, 0.7881, 0.8518], ["C", "1a", 0.6869, 0.9053, 0.5227], ["C", "1a", 0.7299, 0.8165, 0.9268], ["C", "1a", 0.7929, 0.1126, 0.4806], ["C", "1a", 0.865, 0.9802, 0.9254], ["C", "1a", 0.9263, 0.1916, 0.5496], ["H", "1a", 0.0306, 0.3197, 0.5176], ["H", "1a", 0.0796, 0.0282, 0.583], ["H", "1a", 0.0892, 0.3479, 0.9583], ["H", "1a", 0.1149, 0.183, 0.73], ["H", "1a", 0.1405, 0.5842, 0.2297], ["H", "1a", 0.2879, 0.354, 0.6531], ["H", "1a", 0.4239, 0.8526, 0.3091], ["H", "1a", 0.4158, 0.4395, 0.49], ["H", "1a", 0.4632, 0.4976, 0.9133], ["H", "1a", 0.4567, 0.2853, 0.3924], ["H", "1a", 0.5517, 0.9641, 0.5836], ["H", "1a", 0.5971, 0.4322, 0.1342], ["H", "1a", 0.5677, 0.8577, 0.4781], ["H", "1a", 0.6196, 0.9063, 0.7901], ["H", "1a", 0.6524, 0.388, 0.2489], ["H", "1a", 0.6649, 0.4695, 0.4017], ["H", "1a", 0.7157, 0.6405, 0.1787], ["H", "1a", 0.7154, 0.6992, 0.9884], ["H", "1a", 0.7623, 0.2892, 0.5996], ["H", "1a", 0.8655, 0.7382, 0.5419], ["H", "1a", 0.8732, 0.1064, 0.8658], ["H", "1a", 0.9446, 0.5154, 0.7025], ["O", "1a", 0.0337, 1.0137, 0.4133], ["O", "1a", 0.2647, 0.4004, 0.7883], ["O", "1a", 0.3395, 0.7288, 0.7044], ["O", "1a", 0.7852, 0.8939, 0.3246], ["N", "1a", 0.0445, 0.8197, 0.072], ["N", "1a", 0.2497, 0.8349, 0.29], ["S", "1a", 0.2408, 0.1473, 0.1056]], "relaxed_in": "r²SCAN+rVV10", "starting_structure": "a measured one from the Crystallography Open Database"}, "values": {"band_gap_eV": 2.52, "gap_type": "direct", "valence_top_at": "zone-boundary point k = (0.5, 0.5, 0.5)", "conduction_bottom_at": "zone-boundary point k = (0.5, 0.5, 0.5)", "least_direct_gap_eV": 2.52, "band_gap_with_spin_orbit_eV": 2.52}, "ground_state": {"method": "r²SCAN+rVV10", "program": "dft", "energy_above_hull_meV_per_atom": 174, "band_gap_eV": 1.93, "magnetic_order": "none"}, "notes_on_the_results": {"notes": ["The conduction bands are as low at the zone-boundary point k = (0.5, 0.5, 0), to within 0.01 eV.", "Spin–orbit coupling doesn't change the gap in r²SCAN on this structure, and so is taken not to change HSE06's.", "The remaining notes are on the crystal's structure and ground state.", "Its volume ends 7% smaller than in the measured structure from which it began. The calculation leaves out thermal and zero-point expansion."]}, "run_times": {"this_property": ["HSE06 single point with band energies (45 atoms, 30 k-points, bands at 5 k-points): 27 s on 32 vCPUs (AMD EPYC).", "r²SCAN single point, 2 runs (45 atoms): 9 s (30 k-points) and 24 s (112 k-points) on 16 vCPUs (AMD EPYC).", "r²SCAN single point with band energies, 2 runs (45 atoms, 30 k-points): 13 s (bands at 31 k-points) and 27 s (bands at 104 k-points) on 16 vCPUs (AMD EPYC).", "r²SCAN+SOC single point with band energies (45 atoms, 30 k-points, with a search for the band edges over many further k-points): 1.9 min on 16 vCPUs (AMD EPYC).", "Together these used 64 vCPU-minutes.", "Of these, the runs added for a study of the band edges with spin–orbit coupling (methods run: r²SCAN, r²SCAN+SOC) used 50 vCPU-minutes.", "A calculation may also rest on runs that weren't added for it."]}}